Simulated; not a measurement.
{"formula": "Tl3LaPu2Te6", "space_group": "C2/m", "property": "refractive index and optical absorption", "method": {"name": "r²SCAN+rVV10 by independent particles, moved to HSE06's gap, without excitons, local fields, phonons or spin–orbit coupling", "program": "dft", "known_error": "We have no test on magnets, and in our tests on 54 other crystals with direct gaps over 1.2 eV, it missed the refractive index measured below the gap by 3% on average."}, "notes": ["Spin–orbit coupling, which is left out, splits a partly filled f shell, and may change the gap and this spectrum markedly.", "The onsets share the error of HSE06's gap. We have no test on such magnets, and in our tests on four magnetic dioxides of actinides HSE06 missed the measured gap by 0.3 eV on average.", "The remaining notes are on the crystal's structure and ground state.", "A partly filled 5f shell has several states in r²SCAN, and a calculation can end in one that is up to 0.1 eV per atom above the lowest, with another gap and another ranking of the magnetic orders.", "With moments on an open 5f shell, the gap in r²SCAN+rVV10 was typically one to two thirds of HSE06's in our tests, both without spin–orbit coupling, which may narrow them.", "r²SCAN+rVV10 can choose the wrong magnetic order, or give one to a crystal that really has none."], "caution": "Some of these results are doubtful; see the notes after them.", "values": {"refractive_index_at_long_wavelengths": 2.9, "electronic_permittivity": 8.43, "refractive_index_at_589_nm": 3.28, "refractive_index_at_589_nm_by_polarisation": {"nearly perpendicular to the ab plane": 3.14, "along b": 3.34, "at 6° from a": 3.36}, "birefringence_at_long_wavelengths": 0.092, "birefringence_at_589_nm": 0.218, "abbe_number": null, "onset_of_direct_absorption_at_1_per_μm_eV": 1.66, "onset_above_band_gap_eV": 0.28, "onset_of_direct_absorption_at_10_per_μm_eV": 2.7, "direct_absorption_at_589_nm_per_μm": 4.3, "efficiency_of_an_ideal_solar_cell_0.5_μm_thick_by_direct_absorption_percent": 24.2}, "structure": {"cell": {"a": 7.866, "b": 13.769, "c": 8.44, "beta": 108.44}, "sites": [["Tl", "2a", 0, 0, 0], ["Tl", "4g", 0, 0.335, 0], ["La", "2d", 0, 0.5, 0.5], ["Pu", "4h", 0, 0.1672, 0.5], ["Te", "4i", 0.2322, 0, 0.719], ["Te", "8j", 0.244, 0.3304, 0.722]], "relaxed_in": "r²SCAN+rVV10", "starting_structure": "a calculated one from the Alexandria database"}, "ground_state": {"method": "r²SCAN+rVV10", "program": "dft", "energy_above_hull_meV_per_atom": 0, "magnetic_order": "antiferromagnetic"}, "notes_on_the_results": {"notes": ["Every transition is moved up by 0.77 eV, which makes the least direct gap 1.38 eV, as in HSE06. That is also its band gap.", "The transition across r²SCAN+rVV10's least direct gap is forbidden or nearly so: its Kane energy 2|p|²/m is under 0.01 eV. The first transition at that point whose mean Kane energy is 1 eV or more lies 1.63 eV higher.", "Some polarisation reaches 1 per μm at 1.64 eV, and at 1.72 eV all of them do, a spread of 0.09 eV. The first polarisation lies along b and the last at 34° from c, 90° apart.", "Up to 8 eV, the mean ε₂, smoothed by 0.1 eV, has a peak of 17 at 4.8 eV.", "Light of 589 nm lies above the direct gap, so the index there is the real part of a complex one, which we haven't tested and which can change fast with the wavelength. The mean index rises by 0.1729 from 656 to 486 nm, for an Abbe number of 13.2, which doesn't count, since the crystal absorbs at or near those wavelengths.", "Sunlight (AM1.5G) offers 33.8 mA/cm² above the band gap of 1.38 eV, of which a film 500 nm thick on a mirror, with no reflection at its front, absorbs 24.6. With only the radiative loss of a perfect absorber with that gap, a film's efficiency would be 24.2%. That is as uncertain as the absorption near the edge.", "The shift exceeds the gap that it corrects, so the strength of the absorption near the edge is uncertain. Where that absorption is strong, the index is uncertain too, even at long wavelengths. In a magnet one shift for all transitions is crude, and those within an ion's own shell, which colour many such crystals, are missing. With Tl and Pu, spin–orbit coupling could lower the edge by anything from almost nothing to about 1.2 eV, and no value from this spectrum is corrected for that. If p, d or f levels of Tl, Pu and Te form a band edge, spin–orbit coupling mixes them, which can brighten a weak or forbidden transition, though not one that parity forbids, and can shrink the spread between polarisations. r²SCAN+rVV10 misplaces the f levels of La and Pu, so the transitions from or to them are unreliable.", "The remaining notes are on the crystal's structure and ground state.", "The ground state's moments on plutonium are the spins alone, without the orbital moments that spin–orbit coupling brings. The real moments on plutonium, and their order, may be quite different, or they may vanish.", "The ground state's band edges weren't searched for again with spin–orbit coupling, so its gap with that may be too wide."]}, "run_times": {"this_property": ["HSE06 single point with band energies, 2 runs (24 atoms, 8 k-points, bands at 2 k-points, spin-polarised): 28 to 38 min each on 32 vCPUs (Intel Xeon).", "PBEsol+U single point, 2 runs (24 atoms, 4 k-points, spin-polarised): 52 to 86 s each on 4 vCPUs (Intel Xeon).", "PBEsol+U search for the lowest filling of the orbitals (24 atoms, 4 k-points, spin-polarised, light settings): 6.4 min on 16 vCPUs (Intel Xeon).", "r²SCAN+rVV10 single point with independent-particle optics, 2 runs (24 atoms, 48 k-points, spin-polarised): 3.9 min (1 k-point for the optics, 113 empty bands) and 2.8 h (219 empty bands, k·p interpolation between the k-points) on 16 vCPUs (Intel Xeon).", "Together these used 83 vCPU-hours."]}}